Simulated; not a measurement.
{"formula": "V4OF11", "space_group": "P1", "property": "magnetocrystalline anisotropy and orbital moments", "method": {"name": "r²SCAN with spin–orbit coupling, in the projected form, by second variation, without the spins' canting", "program": "dft", "known_error": "Our tests hardly cover such a crystal, and so don't give its error. r²SCAN has no unique form for spins that can tilt. On 60 random magnets with small cells, in the DFT code but with older PAW data and coarser k-meshes, the spin–orbit part in its multicollinear form, which we trust less, differed from the projected form's by a median of 21%, and had the other sign for 6."}, "notes": ["The anisotropy is for 0 K, and includes the dipolar energy. We haven't tested the orbital moments against measurements.", "An element's sites are numbered as they come in the structure.", "The remaining notes are on the crystal's structure and ground state.", "In our tests on five chlorides and bromides, the gap in r²SCAN with a U was up to 1.5 eV too narrow. We have tested no fluoride, whose gap may be several eV too narrow.", "r²SCAN+U can choose the wrong magnetic order, or give one to a crystal that really has none."], "caution": "Some of these results are doubtful; see the notes after them.", "values": {"anisotropy_constant_MJ_per_m3": 0.14, "anisotropy_energy_meV_per_magnetic_atom": 0.045, "easy_axis": "[1 0.65 0.78]", "hard_axis": "[−0.86 1 −0.17]", "direction_is_clear_of_the_known_error": false, "spin_magnetisation_T": 0.41, "orbital_moments_μB": {"spins along [1 0.65 0.78]": {"V1": -0.016, "V2": -0.04, "V3": -0.033, "V4": -0.037}, "spins along [1 0.62 −0.86]": {"V1": -0.02, "V2": -0.012, "V3": -0.032, "V4": -0.038}}}, "structure": {"cell": {"a": 5.091, "b": 5.315, "c": 8.866, "alpha": 73.92, "beta": 90.13, "gamma": 61.97}, "sites": [["V", "1a", 0, 0, 0], ["V", "1a", 0.2309, 0.4731, 0.7569], ["V", "1a", 0.4855, 0.9817, 0.499], ["V", "1a", 0.739, 0.4852, 0.2492], ["O", "1a", 0.1377, 0.2233, 0.9256], ["F", "1a", 0.1796, 0.2208, 0.3182], ["F", "1a", 0.2154, 0.7208, 0.8818], ["F", "1a", 0.2434, 0.2377, 0.6271], ["F", "1a", 0.2955, 0.7344, 0.1842], ["F", "1a", 0.3201, 0.724, 0.5735], ["F", "1a", 0.6537, 0.2205, 0.8275], ["F", "1a", 0.6703, 0.2296, 0.4288], ["F", "1a", 0.7368, 0.7207, 0.376], ["F", "1a", 0.7437, 0.2311, 0.128], ["F", "1a", 0.8066, 0.7365, 0.0716], ["F", "1a", 0.8075, 0.7402, 0.6792]], "relaxed_in": "r²SCAN+U (U = 1 eV on V)", "starting_structure": "a calculated one from the Materials Project"}, "ground_state": {"method": "r²SCAN+U", "program": "dft", "energy_above_hull_meV_per_atom": 0, "magnetic_order": "ferromagnetic"}, "notes_on_the_results": {"notes": ["These values may be far off, even in sign, since it is an insulator whose V has 1 of one spin's d orbitals, and none of the other's, over 80% full.", "Spin–orbit coupling is added to the collinear state by second variation. In r²SCAN the spin moments within atomic spheres are V1 0.89, V2 1.42, V3 1.51, V4 1.52, O −0.17, F4 0.03 μB. This calculation leaves out the U, so its moments and gap differ from the ground state's. Without spin–orbit coupling, and on a rough k-mesh, the gap is about 0.7 eV.", "The easiest direction comes out as [1 0.65 0.78]. Spins along [1 0.62 −0.86] cost 0.045 meV per magnetic atom more, and along [−0.86 1 −0.17], the hardest, 0.058. The barrier between the first two is K = 0.142 MJ/m³, to within about 0.001 from the k-points and their smearing. K is less than semilocal functionals usually miss by in an insulator, so which direction is easier isn't settled.", "In meV per magnetic atom, the energy along [1 0.62 −0.86] less that along [1 0.65 0.78] is made of +0.042 from spin–orbit coupling in second variation and +0.003 from the dipolar fields between the atoms (without a sample's shape). Half the change in each element's spin–orbit energy is V +0.040, O +0.000, F +0.002. That splits what two elements cause together equally between them, and would add up to the first part if second order were exact.", "Orbital moments are means over a site's atoms, projected on orthogonalised (Löwdin) atomic orbitals, in second variation, and positive where parallel to the atom's spin.", "The anisotropy field 2|K|/M would be 0.88 T and the hardness 1.04, but no field, magnetic hardness or energy product is given as a value, since K's sign isn't settled.", "The dipolar part is summed over the spin density of the run without spin–orbit coupling. It leaves out each atom's field on itself, taking an atom to be all the points that lie nearest to it.", "In its projected form, r²SCAN sees the spin density only along the direction that is being tested, so a tilt of the spins away from that direction has no exchange field. Symmetry lets the spins cant when they lie along some of these directions. The projected form leaves out the energy of that canting, which can exceed the whole anisotropy, and reverse its sign. Second variation in the multicollinear form, which includes canting but can also give an ion a false anisotropy, above all one of spin ½, would make the whole energy along [1 0.62 −0.86] less that along [1 0.65 0.78] +0.026 meV per magnetic atom, in place of +0.045, and [−0.37 1 0.93] the easiest direction.", "The finest k-mesh has 720 points, with a smearing of 0.05 eV. The directions are compared by their free energies at that smearing. The PAW data and the cutoff, of 627 eV, are the defaults of the DFT code."]}, "run_times": {"this_property": ["r²SCAN single point, 2 runs (16 atoms, spin-polarised): 92 s (60 k-points) and 98 s (90 k-points) on 8 vCPUs (Intel Xeon).", "NumPy and SciPy, dipolar sum over the spin density: 14 s on 8 vCPUs (Intel Xeon).", "r²SCAN single point with force-theorem magnetic anisotropy, continued from the converged state, 2 runs (16 atoms, 90 k-points, 720-point k-mesh for the non-self-consistent bands, spin-polarised): 14 to 17 min each on 8 vCPUs (Intel Xeon).", "Together these used 4.5 vCPU-hours."]}}